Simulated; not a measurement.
{"formula": "MnF3", "space_group": "Pbam", "property": "effective masses", "method": {"name": "r²SCAN+U without spin–orbit coupling or phonons, as the bare bands' conductivity masses, averaged over each edge's carriers at 300 K", "program": "The DFT code and BoltzTraP2 26.3.1", "known_error": "We have no test on magnets, whose masses depend strongly on the functional and the U."}, "notes": ["A carrier's mass is the harmonic mean over directions.", "The distance to the next band is the least at one k-point, among the states within 0.1 eV of the edge.", "A density-of-states mass is that of one band with both spins which would hold as many carriers.", "The moments are held in their order, which a real crystal may have lost at 300 K. Another order, even of nearly the same energy, can halve or double a heavy mass.", "These masses can depend strongly on the U, and with the same U two codes differed by a quarter in one of our tests. Real carriers in such a crystal may hop as small polarons, which are left out.", "Coordinates of k are in the reciprocal axes of the conventional cell.", "The remaining notes are on the crystal's structure and ground state.", "In our tests on five chlorides and bromides, the gap in r²SCAN with a U was up to 1.5 eV too narrow. We have tested no fluoride, whose gap may be several eV too narrow.", "r²SCAN+U can choose the wrong magnetic order, or give one to a crystal that really has none."], "caution": "Some of these results are doubtful; see the notes after them.", "structure": {"cell": {"a": 5.32, "b": 5.488, "c": 3.824}, "sites": [["Mn", "2a", 0, 0, 0], ["F", "2b", 0, 0, 0.5], ["F", "4g", 0.2172, 0.311, 0]], "relaxed_in": "r²SCAN+U (U = 1.7 eV on Mn)", "starting_structure": "a calculated one from the Materials Project"}, "values": {"electron_mass_mₑ": 0.89, "electron_masses_by_direction_mₑ": {"along c": 0.43, "along b": 1.8, "along a": 1.9}, "electron_density_of_states_mass_mₑ": 0.74, "effective_density_of_conduction_states_at_300_K_per_cm3": 1.6e+19, "conduction_bottom_at": "Γ", "distance_to_the_next_conduction_band_of_its_spin_eV": 1.74, "distance_to_the_conduction_bottom_of_the_other_spin_eV": 3.17, "hole_mass_mₑ": 1.9, "hole_masses_by_direction_mₑ": {"along c": 1.4, "along a": 2.3, "along b": 2.3}, "hole_density_of_states_mass_mₑ": 3.8, "effective_density_of_valence_states_at_300_K_per_cm3": 1.8e+20, "valence_top_at": "near k = (0.26, 0.02, 0.5)", "distance_to_the_next_valence_band_of_its_spin_eV": 0.46, "distance_to_the_valence_top_of_the_other_spin_eV": 2.34}, "ground_state": {"method": "r²SCAN+U", "program": "dft", "energy_above_hull_meV_per_atom": 13, "magnetic_order": "ferromagnetic"}, "notes_on_the_results": {"notes": ["The gap of these bands, 0.10 eV, is well under HSE06's, 1.76, but HSE06 can overstate the gaps of such compounds, so either may be the nearer.", "The real crystal may be a metal, without these band edges.", "The remaining notes are on the crystal's structure and ground state.", "The crystal lies 13 meV per atom above another structure of this formula, a measured one (COD 2310706) in space group C2/c.", "The gap depends on the magnetic order: on the k-points of the final runs in r²SCAN+U, an order with opposed spins at +10.6 meV per Mn has a gap about 1.4 eV wider than the given order's."]}, "run_times": {"this_property": ["r²SCAN+U single point with band energies, 5 runs (8 atoms, 400 k-points, spin-polarised): from 10 s (bands at 96 k-points) to 17 s (bands at 288 k-points) on 16 vCPUs (AMD EPYC), summing to 71 s.", "r²SCAN+U single point with band energies, 2 runs (8 atoms, 400 k-points, spin-polarised): 19 s (bands at 1 k-point) and 23 s (bands at 35 k-points) on 4 vCPUs (AMD EPYC).", "BoltzTraP2, band interpolation and Boltzmann transport (8 atoms, 3 bands, 634 irreducible k-points): 44 s on 4 vCPUs (AMD EPYC).", "Together these used 25 vCPU-minutes."]}}